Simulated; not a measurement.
{"formula": "Ba6N3HBr2", "space_group": "P-3m1", "property": "band gap under pressure", "method": {"name": "r²SCAN+rVV10, from cells of slightly less and more volume with the shape and atoms relaxed, at 0 K", "program": "dft", "known_error": "In our tests of r²SCAN on nine mostly stiff crystals without moments, the gap's dE/d ln V was on average 1.0 eV from the measured one and its dE/dP 7 meV per GPa, though a soft crystal's error per GPa can be many times that."}, "notes": ["The remaining notes are on the crystal's structure and ground state.", "The gap in r²SCAN+rVV10 is typically 20 to 30% too narrow, by our tests."], "structure": {"cell": {"a": 4.07, "c": 22.581}, "sites": [["Ba", "2c", 0, 0, 0.2859], ["Ba", "2d", "1/3", "2/3", 0.0652], ["Ba", "2d", "1/3", "2/3", 0.5835], ["N", "1a", 0, 0, 0], ["N", "2d", "1/3", "2/3", 0.3507], ["H", "1b", 0, 0, 0.5], ["Br", "2d", "1/3", "2/3", 0.8245]], "relaxed_in": "r²SCAN+rVV10", "starting_structure": "a calculated one, made by putting other elements into a structure from the Materials Project or the Crystallography Open Database and relaxing it with the learned potential PET-OMat"}, "values": {"gap_slope_with_pressure_meV_per_GPa": -56.4, "gap_slope_with_log_volume_eV": 2.32, "least_direct_gap_slope_with_log_volume_eV": 2.26, "hydrostatic_bulk_modulus_GPa": 41.2}, "ground_state": {"method": "r²SCAN+rVV10", "program": "dft", "energy_above_hull_meV_per_atom": 9, "band_gap_eV": 1.25, "magnetic_order": "none"}, "notes_on_the_results": {"notes": ["With 2% less and more volume (steps of 0.02 in ln V), and the shape and atoms relaxed, the pressure changes by +0.86 and −0.79 GPa, which is a bulk modulus of 41.2 GPa. Each 1% of volume changes a by 0.34% and c by 0.33%.", "The r²SCAN+rVV10 gap changes by −48 meV when squeezed and by +45 meV when stretched, so dE/d ln V is 2.32 eV and dE/dP is −56.4 meV per GPa.", "The least direct gap changes by −47 meV when squeezed and by +44 meV when stretched, so its dE/d ln V is 2.26 eV and its dE/dP is −54.9 meV per GPa."]}, "run_times": {"this_property": ["r²SCAN+rVV10 relaxation in a fixed cell, 5 runs (12 atoms, 144 k-points): from 4 s (1 step) to 11 s (4 steps) on 16 vCPUs, summing to 31 s.", "r²SCAN+rVV10 single point with band energies, 3 runs (12 atoms, 36 k-points, bands at 28 k-points): 7 s each on 4 vCPUs (AMD EPYC), summing to 21 s.", "Together these used 9.7 vCPU-minutes."]}}